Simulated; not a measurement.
{"formula": "Y4Cu2S", "space_group": "C2/m", "property": "plasma frequency and Fermi velocity", "method": {"name": "r²SCAN", "program": "The DFT code and BoltzTraP2 26.3.1", "known_error": "In our tests on 28 metals, its plasma frequencies missed the measured ones by 13% in the median and were mostly too high, most of all in the magnets Fe and FeSn, at 1.7 and 2.6 times the measured."}, "notes": ["BoltzTraP2 interpolated the bands from 1334 irreducible k-points. The sums over the Fermi surface are at 300 K, without spin–orbit coupling. The plasma frequency is Drude's, unscreened. All electrons are taken to have one mean free path λ, which isn't calculated. Correlations that make electrons heavier are left out.", "These are the figures of the magnetic order that is given, and can change much with that order."], "caution": "The crystal's structure or ground state is in some doubt; see the notes after the results.", "values": {"plasma_frequency_eV": 2.1, "rms_fermi_velocity_1e5_m_per_s": 2.51, "resistivity_times_mean_free_path_1e-16_ohm_m2": 30.5, "lowest_plasma_frequency_eV": 1.42, "highest_plasma_frequency_eV": 2.96, "resistivity_times_mean_free_path_along_best_axis_1e-16_ohm_m2": 17.0, "resistivity_times_mean_free_path_along_worst_axis_1e-16_ohm_m2": 58.1}, "structure": {"cell": {"a": 12.991, "b": 3.818, "c": 8.271, "beta": 125.98}, "sites": [["Y", "4i", 0.0936, 0, 0.3971], ["Y", "4i", 0.3294, 0, 0.9229], ["Cu", "4i", 0.3878, 0, 0.3271], ["S", "2a", 0, 0, 0]], "relaxed_in": "r²SCAN", "starting_structure": "a calculated one from the Alexandria database"}, "ground_state": {"method": "r²SCAN", "program": "dft", "energy_above_hull_meV_per_atom": 39, "magnetic_order": "antiferromagnetic"}, "notes_on_the_results": {"notes": ["The plasma frequency is 2.96 eV along b, 1.57 at 10° from the normal to the bc plane and 1.42 at 10° from c, with a root mean square of 2.10. On their own k-mesh, these sums have 0.63 states per eV and atom at the Fermi level.", "The resistivity times λ is 17.0 × 10⁻¹⁶ Ω m² along b, 44.7 at 17° from a and 58.1 at 17° from the normal to the ab plane, with a harmonic mean of 30.5.", "The remaining notes are on the crystal's structure and ground state.", "Only some starts reach its moments, and DFT often gives such a metal moments that the real one lacks, so this one's may not be real."]}, "run_times": {"this_property": ["r²SCAN single point with band energies, 9 runs (14 atoms, 324 k-points, spin-polarised): from 37 s (bands at 69 k-points) to 93 s (bands at 320 k-points) on 16 vCPUs (AMD EPYC), summing to 11 min.", "BoltzTraP2, band interpolation and Boltzmann transport, 4 runs (14 atoms, 18 bands): from 4 s (69 irreducible k-points) to 12 s (1,334 irreducible k-points) on 4 vCPUs (AMD EPYC), summing to 25 s.", "Together these used 3.0 vCPU-hours."]}}